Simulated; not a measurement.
{"formula": "Ba2SrBi6Ta6O27", "space_group": "Immm", "property": "electric field gradients and quadrupole couplings", "method": {"name": "r²SCAN", "program": "dft", "known_error": "In our tests on 74 crystals, 83 quadrupole couplings of various elements lay typically 10% from the measured ones, and within 25% four times in five, though small ones can be far off."}, "notes": ["The gradients are for atoms at rest. Vzz is the tensor's principal value of largest size. A coupling is the size of eQVzz/h, for the isotope's tabulated quadrupole moment Q (Stone, IAEA, INDC(NDS)-0833, 2021, and for Bi arXiv:2503.19488). A site's number counts its element's sites in the structure's order. The gradients are calculated with harder PAW data than usual, which can change the gradients at elements other than Bi by about a tenth.", "Spin–orbit coupling is left out, which can move the gradients at and beside Bi and Ta. In our tests it moved some heavy elements' by next to nothing, and Bi's in Bi₂Se₃ by over half.", "The remaining notes are on the crystal's structure and ground state.", "With spin–orbit coupling a gap in r²SCAN is usually too narrow, so it needn't be nearer the real one than the gap without."], "caution": "Some of these results are doubtful; see the notes after them.", "values": {"sites": {"Ba": {"Vzz_1e21_V_per_m2": 4.45, "asymmetry": 0.53, "isotope": "137Ba", "quadrupole_coupling_size_MHz": 25.4, "highest_NQR_line_MHz": 13.3}, "Sr": {"Vzz_1e21_V_per_m2": -2.04, "asymmetry": 0.62, "isotope": "87Sr", "quadrupole_coupling_size_MHz": 15.0, "highest_NQR_line_MHz": 2.43}, "Bi1": {"Vzz_1e21_V_per_m2": -13.7, "asymmetry": 0.02, "Vzz_axis": "along c", "isotope": "209Bi", "quadrupole_coupling_size_MHz": 139, "highest_NQR_line_MHz": 23.2}, "Bi2": {"Vzz_1e21_V_per_m2": -23.3, "asymmetry": 0.02, "Vzz_axis": "at 45° to its shortest bond (to O)", "isotope": "209Bi", "quadrupole_coupling_size_MHz": 237, "highest_NQR_line_MHz": 39.6}, "Ta1": {"Vzz_1e21_V_per_m2": 3.16, "asymmetry": 0.81, "isotope": "181Ta", "quadrupole_coupling_size_MHz": 242, "highest_NQR_line_MHz": 48.3}, "Ta2": {"Vzz_1e21_V_per_m2": -2.47, "asymmetry": 0.66, "isotope": "181Ta", "quadrupole_coupling_size_MHz": 189, "highest_NQR_line_MHz": 38.7}, "O1": {"Vzz_1e21_V_per_m2": 3.82, "asymmetry": 0.17, "isotope": "17O", "quadrupole_coupling_size_MHz": 2.36, "highest_NQR_line_MHz": 0.705}, "O2": {"Vzz_1e21_V_per_m2": 3.14, "asymmetry": 0.21, "isotope": "17O", "quadrupole_coupling_size_MHz": 1.94, "highest_NQR_line_MHz": 0.578}, "O3": {"Vzz_1e21_V_per_m2": -3.52, "asymmetry": 0.13, "isotope": "17O", "quadrupole_coupling_size_MHz": 2.18, "highest_NQR_line_MHz": 0.651}, "O4": {"Vzz_1e21_V_per_m2": 2.28, "asymmetry": 0.84, "isotope": "17O", "quadrupole_coupling_size_MHz": 1.41, "highest_NQR_line_MHz": 0.383}, "O5": {"Vzz_1e21_V_per_m2": 2.34, "asymmetry": 0.45, "isotope": "17O", "quadrupole_coupling_size_MHz": 1.45, "highest_NQR_line_MHz": 0.419}, "O6": {"Vzz_1e21_V_per_m2": 2.04, "asymmetry": 0.31, "isotope": "17O", "quadrupole_coupling_size_MHz": 1.27, "highest_NQR_line_MHz": 0.373}, "O7": {"Vzz_1e21_V_per_m2": 1.88, "asymmetry": 0.53, "isotope": "17O", "quadrupole_coupling_size_MHz": 1.17, "highest_NQR_line_MHz": 0.333}, "O8": {"Vzz_1e21_V_per_m2": -1.43, "asymmetry": 0.93, "isotope": "17O", "quadrupole_coupling_size_MHz": 0.885, "highest_NQR_line_MHz": 0.237}, "O9": {"Vzz_1e21_V_per_m2": 1.95, "asymmetry": 0.21, "isotope": "17O", "quadrupole_coupling_size_MHz": 1.21, "highest_NQR_line_MHz": 0.359}, "O10": {"Vzz_1e21_V_per_m2": -3.63, "asymmetry": 0.03, "isotope": "17O", "quadrupole_coupling_size_MHz": 2.25, "highest_NQR_line_MHz": 0.673}}}, "structure": {"cell": {"a": 3.925, "b": 11.78, "c": 24.777}, "sites": [["Ba", "4g", 0, 0.3335, 0], ["Sr", "2a", 0, 0, 0], ["Bi", "4i", 0, 0, 0.1983], ["Bi", "8l", 0, 0.3369, 0.2022], ["Ta", "4i", 0, 0, 0.4106], ["Ta", "8l", 0, 0.3359, 0.4131], ["O", "2c", 0.5, 0.5, 0], ["O", "4h", 0, 0.3307, 0.5], ["O", "4i", 0, 0, 0.3354], ["O", "4j", 0.5, 0, 0.0732], ["O", "4j", 0.5, 0, 0.2505], ["O", "4j", 0.5, 0, 0.4184], ["O", "8l", 0, 0.163, 0.0793], ["O", "8l", 0, 0.1678, 0.2501], ["O", "8l", 0, 0.1677, 0.4169], ["O", "8l", 0, 0.3502, 0.3378]], "relaxed_in": "r²SCAN", "starting_structure": "a calculated one from the Materials Project"}, "ground_state": {"method": "r²SCAN", "program": "dft", "energy_above_hull_meV_per_atom": 19, "magnetic_order": "none"}, "notes_on_the_results": {"notes": ["By Löwdin's projections, Bi1's p orbital along the axis of Vzz holds 0.55 electrons, and the two across it 0.50 each on average; Bi2's p orbital along the axis of Vzz holds 0.60 electrons, and the two across it 0.50 each on average. These counts move charge from anions to cations, so they compare only between sites with like neighbours, and to about 0.03 electron. In our tests an imbalance of under 0.2 electron followed the gradient poorly.", "Where the asymmetry is near 1, Vzz's sign and axis say little.", "The remaining notes are on the crystal's structure and ground state.", "The ground state's band edges weren't searched for again with spin–orbit coupling, so its gap with that may be too wide.", "Without spin–orbit coupling, a wide gap in r²SCAN of an oxide of Bi is typically within about 10% of the measured edge of absorption."]}, "run_times": {"this_property": ["r²SCAN single point with electric field gradients (42 atoms, 80 k-points, 800 eV cutoff): 82 s on 16 vCPUs (AMD EPYC).", "r²SCAN single point (42 atoms, 80 k-points): 41 s on 16 vCPUs (AMD EPYC).", "Together these used 33 vCPU-minutes."]}}